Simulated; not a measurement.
{"formula": "Ti3TaFe8", "space_group": "R3m", "property": "relaxed structure and formation energy", "method": {"name": "r²SCAN", "program": "dft", "known_error": "On magnetic metals in our tests, it missed measured formation enthalpies by 0.08 eV per atom and volumes by 2% on average. Its competing phases and elements may have used any of our builds. Put on one zero, their energies agreed within 0.13 meV per atom in nine of ten, but about one magnetic run in fifty ended in another state."}, "notes": ["A learned potential took the relaxation's first steps, and DFT finished it. No distortion of lower symmetry was looked for, except any that an order of spins or orbitals brings, so the crystal may be unstable against one.", "The values with spin–orbit coupling rest on a further run, with no atom moved and the spins started along c. All the others leave it out.", "The hull is built from a list of measured and predicted phases of these elements, in the same method. Most of those were relaxed by a learned potential and then loosely by DFT, which in a few left the potential's cell as it was.", "In our tests the cohesive energies of 22 transition metals missed by 0.4 eV per atom on average, and a compound carries its elements' errors in proportion.", "The states at the Fermi level are averaged over about 0.1 eV.", "A label such as Ti1 counts that element's sites, in the structure's order.", "The formation energy is relative to ω-Ti (lower in r²SCAN than its usual form), bcc Ta and ferromagnetic bcc Fe.", "Our list of phases has no other structure of this formula, so none was compared.", "r²SCAN puts the magnetic metals Cr, Fe and Co too low in energy beside many of their compounds, so one that has been made can seem unstable, most of all where that element is among its competing phases. In our tests, the formation energies of CoSb, Co₂P, Zr₂Co, HfCo₂, FeGe, FeSi and Cr₃Si lay about 0.1 to 0.2 eV per atom above measured ones, but those of Pt's alloys with Cr or Fe (CrPt₃, FePt, FePt₃ and Fe₃Pt) lay about as far below.", "r²SCAN can give a metal moments that are too large, or that the real one lacks, and can choose the wrong order."], "values": {"formation_energy_eV_per_atom": -0.182, "energy_above_hull_meV_per_atom": 2, "cohesive_energy_eV_per_atom": 5.13, "band_gap_eV": 0.0, "states_at_fermi_level_per_eV_per_atom": 0.61, "unenhanced_sommerfeld_coefficient_mJ_per_K2_per_mol_of_atoms": 1.44, "density_g_per_cm3": 8.04, "volume_Å3_per_atom": 13.27, "magnetic_order": "ferrimagnetic", "kind_of_order_is_decided_in_this_method": true, "net_moment_μB_per_formula_unit": 14.14, "formation_energy_with_spin_orbit_eV_per_atom": -0.183, "band_gap_with_spin_orbit_eV": 0.0, "states_at_fermi_level_with_spin_orbit_per_eV_per_atom": 0.62, "dimensions_of_bonding": 3, "is_polar": true, "nearest_neighbours_Å": {"Fe–Fe": 2.41, "Ti–Fe": 2.82, "Ta–Fe": 2.83}, "neighbours": {"Ti1": "12 Fe (6 at 2.82, 3 at 2.83 and 3 at 2.85 Å), 1 Ti at 2.95 Å and 3 Ta at 2.97 Å", "Ti2": "12 Fe (6 at 2.83 and 6 at 2.84 Å) and 4 Ti at 2.95 Å", "Ti3": "12 Fe (3 at 2.82, 3 at 2.83 and 6 at 2.84 Å), 3 Ti at 2.95 Å and 1 Ta at 2.97 Å", "Ta": "12 Fe (9 at 2.83 and 3 at 2.84 Å) and 4 Ti at 2.97 Å", "Fe1": "6 Fe (3 at 2.41 and 3 at 2.42 Å), 3 Ta at 2.83 Å and 3 Ti at 2.83 Å [icosahedron]", "Fe2": "6 Fe at 2.42 Å and 6 Ti at 2.83 Å [icosahedron]", "Fe3": "6 Fe (3 at 2.41 and 3 at 2.42 Å), 5 Ti (3 at 2.82 and 2 at 2.84 Å) and 1 Ta at 2.84 Å [icosahedron]", "Fe4": "6 Fe (2 at 2.41 and 4 at 2.42 Å), 2 Ta at 2.83 Å and 4 Ti (1 at 2.83, 2 at 2.84 and 1 at 2.85 Å) [icosahedron]"}, "lowest_mixture_of_other_formulas": [{"formula": "TiFe2", "space_group": "Fd-3m", "share_of_atoms": 0.75, "formation_energy_eV_per_atom": -0.218, "structure_is_by_analogy": true}, {"formula": "TaFe2", "space_group": "P6_3/mmc", "share_of_atoms": 0.25, "formation_energy_eV_per_atom": -0.083, "structure_is_from": "the Materials Project"}], "energy_above_that_mixture_meV_per_atom": 2}, "structure": {"cell": {"a": 4.829, "c": 23.66}, "sites": [["Ti", "3a", 0, 0, 0], ["Ti", "3a", 0, 0, 0.1246], ["Ti", "3a", 0, 0, 0.4984], ["Ta", "3a", 0, 0, 0.6239], ["Fe", "3a", 0, 0, 0.3118], ["Fe", "3a", 0, 0, 0.8117], ["Fe", "9b", 0.1667, 0.8333, 0.395], ["Fe", "9b", 0.1664, 0.8336, 0.8951]], "relaxed_in": "r²SCAN", "before_relaxation": {"source": "a guess, made by putting other elements into another crystal's structure, and relaxing or resizing it with learned potentials", "space_group": "R3m", "cell": {"a": 4.828, "c": 23.657}, "sites": [["Ti", "3a", 0, 0, 0], ["Ti", "3a", 0, 0, 0.1246], ["Ti", "3a", 0, 0, 0.4993], ["Ta", "3a", 0, 0, 0.6247], ["Fe", "3a", 0, 0, 0.3121], ["Fe", "3a", 0, 0, 0.8121], ["Fe", "9b", 0.1667, 0.8333, 0.3953], ["Fe", "9b", 0.1666, 0.8334, 0.8955]]}}, "notes_on_the_results": {"notes": ["The TiFe₂ in the mixture lies 7 meV per atom below a measured form, which is in space group P6_3/mmc (COD 1539904).", "The relaxed crystal is itself among the listed phases, one built by analogy with a form of Zr₃TaFe₈."]}, "run_times": {"relaxation_and_ground_state": ["The learned potential PET-OMat, first guess at the structure, which DFT may not use (12 atoms): 9 s on 4 vCPUs (AMD EPYC).", "r²SCAN single point (12 atoms, 64 k-points, spin-polarised): 40 s on 4 vCPUs (AMD EPYC).", "r²SCAN relaxation, 2 runs (12 atoms, 256 k-points, spin-polarised): 27 s (6 steps) and 2.2 min (8 steps) on 16 vCPUs (AMD EPYC).", "r²SCAN single point, 18 runs (12 atoms, 256 k-points, light settings): from 17 s to 48 s (spin-polarised) on 4 vCPUs (AMD EPYC), summing to 9.2 min.", "r²SCAN single point, 46 runs (spin-polarised): from 11 s (24 atoms, 128 k-points, light settings) to 1.8 min (12 atoms, 660 k-points) on 16 vCPUs (AMD EPYC), summing to 18 min.", "r²SCAN single point with band energies (12 atoms, 500 k-points, bands at 154 k-points, spin-polarised): 43 s on 16 vCPUs (AMD EPYC).", "r²SCAN single point with density of states (12 atoms, 108 k-points, 864-point k-mesh for the density of states, spin-polarised): 18 s on 16 vCPUs (AMD EPYC).", "r²SCAN+SOC single point with density of states (12 atoms, 108 k-points, 864-point k-mesh for the density of states): 57 s on 16 vCPUs (Intel Xeon).", "Together these used 6.6 vCPU-hours."]}}